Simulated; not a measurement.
{"material": "MgPtSb", "structure_type": "space group F-43m", "space_group": "F-43m (216)", "method": "Plane-wave PAW DFT, on a perfect, fully ordered crystal. r²SCAN, PBEsol and RPBE each relaxed it at 0 K within its space group, and searched its primitive cell for a lower electronic or magnetic state. Each keeps its own lattice. The main method is r²SCAN, whose lattice and moments any further method takes, with no such search. Spin–orbit coupling is left out unless it's named. Each film or square line is a flawless single crystal at 295 K, with the bulk's bands, and with walls that are assumed to scatter every electron diffusely. Grain boundaries, liners, surface states and confinement are left out, so the narrowest widths only show that model's limit. It's solved in the relaxation-time approximation, in which each state takes the transport time of the nearest patch of the Fermi surface in the bulk's full Boltzmann solution for scattering by phonons. A mean is over 192 evenly spread orientations, as for long grains in series.", "lab_check": "This model passed its lab check on elemental metals' films. With diffuse faces the main method differed from 16 measured rises in resistivity of thin single-crystal films, of 6 elemental metals and nearly all from one laboratory, by 39% on average (12 too low), where our limit for passing is 50%, and gave about half of the one magnet's. It differed from 12 less certain values by a factor of 1.5 on average. An earlier study of this model missed a stricter limit on more films. Lines are unchecked. No compound has a firm check.", "conventional_cell_by_method": {"r²SCAN": {"a_A": 6.2919}, "PBEsol": {"a_A": 6.2773}, "RPBE": {"a_A": 6.4056}}, "primitive_cell_in_r²SCAN": {"vectors_A": [[0.0, 3.146, 3.146], [3.146, 0.0, 3.146], [3.146, 3.146, 0.0]], "fractional_sites": [["Mg", 0.0, 0.0, 0.0], ["Pt", 0.25, 0.25, 0.25], ["Sb", 0.5, 0.5, 0.5]]}, "largest_difference_from_a_fuller_solution_on_the_Cartesian_axes_at_5_to_20_nm_percent": {"r²SCAN": 0.7, "PBEsol": 0.6, "RPBE": 0.6, "r²SCAN with spin–orbit coupling": 0.4}, "widths_nm": [2, 3, 4, 5, 7, 10, 15, 20, 30, 50], "mean_resistivity_uohm_cm": {"r²SCAN": {"bulk": 11.6, "film": [36.7, 29.1, 25.1, 22.5, 19.5, 17.1, 15.2, 14.3, 13.3, 12.6], "line": [67.3, 49.0, 39.7, 34.1, 27.6, 22.7, 18.8, 16.9, 15.0, 13.6]}, "PBEsol": {"bulk": 11.8, "film": [37.0, 29.4, 25.4, 22.8, 19.8, 17.4, 15.5, 14.5, 13.5, 12.8], "line": [67.5, 49.2, 39.9, 34.3, 27.8, 22.9, 19.1, 17.1, 15.2, 13.8]}, "RPBE": {"bulk": 15.2, "film": [42.9, 34.5, 30.0, 27.2, 23.8, 21.2, 19.1, 18.0, 17.0, 16.2], "line": [75.6, 55.7, 45.6, 39.5, 32.4, 27.1, 22.9, 20.8, 18.8, 17.3]}, "r²SCAN with spin–orbit coupling": {"bulk": 12.0, "film": [39.7, 31.3, 26.9, 24.1, 20.8, 18.1, 16.0, 15.0, 13.9, 13.1], "line": [73.7, 53.4, 43.1, 36.9, 29.7, 24.2, 20.0, 17.9, 15.8, 14.2]}}, "least_and_most_of_the_orientations_tried_in_r²SCAN_uohm_cm": {"film": {"5 nm": [20.3, 24.4], "10 nm": [16.2, 17.9], "20 nm": [13.9, 14.5]}, "line": {"5 nm": [29.1, 36.6], "10 nm": [20.8, 23.7], "20 nm": [16.2, 17.3]}}, "by_top_face_in_r²SCAN_uohm_cm": {"(001), with the current along [110]": {"film": {"5 nm": 23.2, "10 nm": 17.6, "20 nm": 14.5}, "line": {"5 nm": 36.1, "10 nm": 23.3, "20 nm": 17.0}}, "(001), with the current at right angles to [110]": {"film": {"5 nm": 23.2, "10 nm": 17.6, "20 nm": 14.5}, "line": {"5 nm": 36.1, "10 nm": 23.3, "20 nm": 17.0}}, "(110), with the current along [1-10]": {"film": {"5 nm": 20.3, "10 nm": 16.2, "20 nm": 13.9}, "line": {"5 nm": 36.1, "10 nm": 23.4, "20 nm": 17.0}}, "(110), with the current at right angles to [1-10]": {"film": {"5 nm": 20.5, "10 nm": 16.4, "20 nm": 14.1}, "line": {"5 nm": 32.6, "10 nm": 22.3, "20 nm": 16.8}}, "(111), with the current along [10-1]": {"film": {"5 nm": 24.2, "10 nm": 17.7, "20 nm": 14.4}, "line": {"5 nm": 36.6, "10 nm": 23.7, "20 nm": 17.3}}, "(111), with the current at right angles to [10-1]": {"film": {"5 nm": 24.2, "10 nm": 17.7, "20 nm": 14.4}, "line": {"5 nm": 33.6, "10 nm": 22.4, "20 nm": 16.8}}}, "mean_resistivity_of_a_10_nm_line": {"range_across_methods_as_percent_of_their_mean": 18.0, "over_copper's_in_the_same_functional": {"r²SCAN": 2.79, "PBEsol": 2.85, "RPBE": 3.12, "r²SCAN with spin–orbit coupling": 2.98}}, "mean_resistivity_of_a_5_nm_line": {"range_across_methods_as_percent_of_their_mean": 15.0, "over_copper's_in_the_same_functional": {"r²SCAN": 2.35, "PBEsol": 2.39, "RPBE": 2.56, "r²SCAN with spin–orbit coupling": 2.54}}, "run_times": ["r²SCAN relaxation of the crystal, with a search for lower electronic states, in the DFT code (3 atoms): 23 s on 32 vCPUs (AMD EPYC).", "PBEsol relaxation of the crystal, with a search for lower electronic states, in the DFT code (3 atoms): 31 s on 32 vCPUs (Intel Xeon).", "RPBE relaxation of the crystal, with a search for lower electronic states, in the DFT code (3 atoms): 18 s on 32 vCPUs (AMD EPYC).", "r²SCAN phonons and phonon-limited resistivity, in the DFT code (3 atoms): 295 s on 32 vCPUs (Intel Xeon).", "PBEsol phonons and phonon-limited resistivity, in the DFT code (3 atoms): 651 s on 32 vCPUs (Intel Xeon).", "RPBE phonons and phonon-limited resistivity, in the DFT code (3 atoms): 323 s on 32 vCPUs (Intel Xeon).", "r²SCAN with spin–orbit coupling phonons and phonon-limited resistivity, in the DFT code (3 atoms): 1,155 s on 32 vCPUs (Intel Xeon)."]}